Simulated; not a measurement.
{"formula": "Ti6In2S", "space_group": "P-62m", "property": "orbital make-up of the electronic states", "method": {"name": "r²SCAN, with Löwdin's projections of the states", "program": "our DFT code", "known_error": "In our tests on 61 crystals, our DFT code and VASP agreed within 0.05 eV on a centre and 1 point on a share nine times in ten, but another choice of orbitals often changes a share by 10 to 60% of itself, and typically moves a centre by 0.1 eV, or by 0.3 for an early metal's d and 0.7 for a metal's p."}, "notes": ["Our DFT code projects the states on free atoms' orbitals, made orthogonal by Löwdin's method, and our own script averages over energy, so counts and shares are approximate.", "A shell's centre is the mean energy of the middle 80% of its filled states, over all its element's atoms, and its marks are the means around their 10% and 90% points. Its count includes its share of the bonds, so a formally empty shell has one too.", "Energies are from the Fermi level, and states are counted down to −17 eV. A shell may have gaps between its marks, so its centre is a mean and needn't be a level. Weight in a distant band can pull a mark far out, and the centre too.", "Densities of states are of both spins, and are converged to about 5%, except beside narrow peaks and in dips. Those at the Fermi level are averaged over about 0.1 eV, so beside a steep edge they take in its tail.", "The rest of the states lies in shells that aren't named, such as most elements' outer s, or in no orbital, as between the atoms. Most metals' empty p shells aren't projected on, so their neighbours' counts and shares take in part of that weight.", "These states are calculated without spin–orbit coupling, which would split In 5p."], "caution": "The crystal's structure or ground state is in some doubt; see the notes after the results.", "structure": {"cell": {"a": 7.437, "c": 3.26}, "sites": [["Ti", "3f", 0.2443, 0, 0], ["Ti", "3g", 0.64, 0, 0.5], ["In", "2c", "1/3", "2/3", 0], ["S", "1b", 0, 0, 0.5]], "relaxed_in": "r²SCAN", "starting_structure": "a calculated one from the Alexandria database"}, "values": {"filled_shells": {"Ti 3d": {"electrons_per_atom": 3.0, "centre_eV": -1.28, "lower_mark_eV": -4.5, "upper_mark_eV": -0.3}, "In 5s": {"electrons_per_atom": 1.2, "centre_eV": -6.03, "lower_mark_eV": -7.8, "upper_mark_eV": -2.8}, "In 5p": {"electrons_per_atom": 2.6, "centre_eV": -2.32, "lower_mark_eV": -5.2, "upper_mark_eV": -0.8}, "S 3p": {"electrons_per_atom": 4.5, "centre_eV": -6.38, "lower_mark_eV": -7.4, "upper_mark_eV": -4.6}}, "states_at_the_fermi_level_per_eV_per_atom": 0.66, "mean_states_per_eV_per_atom_in_ranges_from_the_fermi_level": {"−1.5 to 0 eV": 1.09, "−0.3 to 0 eV": 0.64, "0 to 0.3 eV": 0.89, "0 to 1.5 eV": 0.84}, "shares_at_the_fermi_level_percent": {"Ti 3d": 88, "In 5p": 6, "the rest": 5}, "states_at_the_fermi_level_per_eV_per_atom_of_its_element": {"Ti 3d": 0.87, "In 5s": 0.012, "In 5p": 0.17, "S 3p": 0.016}}, "ground_state": {"method": "r²SCAN", "program": "our DFT code", "energy_above_hull_meV_per_atom": 28, "magnetic_order": "antiferromagnetic"}, "notes_on_the_results": {"notes": ["Within 1.5 eV of the Fermi level the density of states, per eV and atom and averaged over about 0.1 eV, is highest (1.61) at −0.80 eV. It stays above half of that from −1.43 to −0.33 eV. Within 1.5 eV of the Fermi level it is lowest (0.59) at +0.60 eV.", "The remaining notes are on the crystal's structure and ground state.", "DFT often gives a metal weak moments that the real one lacks, so this one's may not be real."]}, "run_times": {"this_property": ["Our DFT code, r²SCAN single point with density of states (18 atoms, 6×6×6 k-mesh, 10×10×10 k-mesh for the density of states, spin-polarised): 89 s on 16 vCPUs (AMD EPYC)."]}}